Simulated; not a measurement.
{"formula": "Zn2GeF6", "space_group": "P-31m", "property": "band gap under pressure", "method": {"name": "r²SCAN, from cells of slightly less and more volume with the shape and atoms relaxed, at 0 K", "program": "dft", "known_error": "In our tests of r²SCAN on nine mostly stiff crystals without moments, the gap's dE/d ln V was on average 1.0 eV from the measured one and its dE/dP 7 meV per GPa, though a soft crystal's error per GPa can be many times that."}, "notes": ["The remaining notes are on the crystal's structure and ground state.", "The gap of a halide in r²SCAN is typically 25 to 35% too narrow, by our tests."], "values": {"gap_slope_with_pressure_meV_per_GPa": -35.7, "gap_slope_with_log_volume_eV": 2.93, "least_direct_gap_slope_with_log_volume_eV": 2.98, "hydrostatic_bulk_modulus_GPa": 81.9}, "structure": {"cell": {"a": 5.279, "c": 4.768}, "sites": [["Zn", "2c", "1/3", "2/3", 0], ["Ge", "1b", 0, 0, 0.5], ["F", "6k", 0.351, 0, 0.2282]], "relaxed_in": "r²SCAN", "starting_structure": "a calculated one from the Alexandria database"}, "ground_state": {"method": "r²SCAN", "program": "dft", "energy_above_hull_meV_per_atom": 108, "band_gap_eV": 3.86, "magnetic_order": "none"}, "notes_on_the_results": {"notes": ["With 2% less and more volume (steps of 0.02 in ln V), and the shape and atoms relaxed, the pressure changes by +1.70 and −1.58 GPa, which is a bulk modulus of 81.9 GPa. Each 1% of volume changes a by 0.15% and c by 0.70%.", "The r²SCAN gap changes by −60 meV when squeezed and by +57 meV when stretched, so dE/d ln V is 2.93 eV and dE/dP is −35.7 meV per GPa.", "The least direct gap changes by −61 meV when squeezed and by +58 meV when stretched, so its dE/d ln V is 2.98 eV and its dE/dP is −36.4 meV per GPa."]}, "run_times": {"this_property": ["r²SCAN relaxation in a fixed cell, 5 runs (9 atoms, 392 k-points): from 6 s (1 step) to 9 s (4 steps) on 16 vCPUs (AMD EPYC), summing to 36 s.", "r²SCAN single point with band energies, 3 runs (9 atoms, 96 k-points): from 7 s (bands at 40 k-points) to 9 s (bands at 36 k-points) on 4 vCPUs (AMD EPYC), summing to 24 s.", "Together these used 11 vCPU-minutes."]}}